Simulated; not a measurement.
{"formula": "As2Te3O11", "space_group": "P-1", "property": "relaxed structure and formation energy", "method": {"name": "r²SCAN+rVV10", "program": "our DFT code", "known_error": "On layered crystals in our tests, it missed measured formation enthalpies by 0.08 eV per atom and volumes by 1.9% on average. Its competing phases and elements may have used one too. Put on one zero, their energies agreed within 0.13 meV per atom in nine of ten, but about one magnetic run in fifty ended in another state."}, "notes": ["A learned potential took the relaxation's first steps, and DFT finished it. No distortion of lower symmetry was looked for, except any that an order of spins or orbitals brings, so the crystal may be unstable against one.", "The values with spin–orbit coupling rest on a further run, with no atom moved. All the others leave it out. In our tests on six compounds, our DFT code and VASP differed by 0.01 eV per atom on average in the coupling's effect on the formation energy.", "The hull is built from a list of measured and predicted phases of these elements, in the same method. Most of those were relaxed by a learned potential and then loosely by DFT, which in a few left the potential's cell as it was.", "A label such as As1 counts that element's sites, in the structure's order.", "Our list of phases has no other structure of this formula, so none was compared.", "The gap in r²SCAN+rVV10 is typically 20 to 30% too narrow, by our tests."], "structure": {"cell": {"a": 6.539, "b": 7.63, "c": 10.301, "alpha": 68.09, "beta": 82.15, "gamma": 77}, "sites": [["As", "2i", 0.1869, 0.096, 0.1122], ["As", "2i", 0.3082, 0.3871, 0.3912], ["Te", "2i", 0.1843, 0.7559, 0.5182], ["Te", "2i", 0.2721, 0.6022, 0.8474], ["Te", "2i", 0.2888, 0.0445, 0.7941], ["O", "2i", 0.0308, 0.9323, 0.1516], ["O", "2i", 0.0543, 0.3113, 0.1167], ["O", "2i", 0.153, 0.2222, 0.4419], ["O", "2i", 0.1684, 0.5978, 0.4031], ["O", "2i", 0.2059, 0.5322, 0.6834], ["O", "2i", 0.2416, 0.8473, 0.6893], ["O", "2i", 0.2996, 0.1491, 0.9454], ["O", "2i", 0.3298, 0.7923, 0.9303], ["O", "2i", 0.3756, 0.9963, 0.2284], ["O", "2i", 0.4086, 0.4332, 0.2249], ["O", "2i", 0.4952, 0.2972, 0.5115]], "relaxed_in": "r²SCAN+rVV10", "before_relaxation": {"source": "a calculated one from the Materials Project", "space_group": "P-1", "cell": {"a": 6.572, "b": 7.728, "c": 10.421, "alpha": 68.79, "beta": 81.55, "gamma": 77.52}, "sites": [["As", "2i", 0.1862, 0.0959, 0.112], ["As", "2i", 0.3102, 0.3866, 0.3941], ["Te", "2i", 0.1852, 0.7538, 0.5192], ["Te", "2i", 0.2683, 0.6076, 0.8431], ["Te", "2i", 0.2921, 0.0399, 0.7966], ["O", "2i", 0.0267, 0.9348, 0.1519], ["O", "2i", 0.0555, 0.3089, 0.1168], ["O", "2i", 0.1492, 0.2266, 0.4442], ["O", "2i", 0.1747, 0.5967, 0.405], ["O", "2i", 0.2029, 0.5372, 0.6813], ["O", "2i", 0.2422, 0.8466, 0.6898], ["O", "2i", 0.2998, 0.1444, 0.9462], ["O", "2i", 0.3271, 0.7929, 0.9279], ["O", "2i", 0.3737, 0.9991, 0.2253], ["O", "2i", 0.4138, 0.4284, 0.2294], ["O", "2i", 0.4952, 0.297, 0.5121]]}}, "values": {"formation_energy_eV_per_atom": -1.202, "energy_above_hull_meV_per_atom": 0, "cohesive_energy_eV_per_atom": 4.01, "band_gap_eV": 3.77, "gap_is_direct": false, "least_direct_gap_eV": 3.8, "density_g_per_cm3": 5.07, "volume_Å3_per_atom": 14.49, "magnetic_order": "none", "formation_energy_with_spin_orbit_eV_per_atom": -1.189, "band_gap_with_spin_orbit_eV": 3.73, "least_direct_gap_with_spin_orbit_eV": 3.76, "dimensions_of_bonding": 2, "is_polar": false, "nearest_neighbours_Å": {"As–O": 1.68, "Te–O": 1.9}, "neighbours": {"As1 and As2": "4 O at 1.68 to 1.71 Å [AsO₄ tetrahedron, angles 104 to 113°]", "Te1, Te2 and Te3": "5 O at 1.90 to 2.24 Å", "O1, O2, O3, O4, O7, O9, O10 and O11": "1 As at 1.68 to 1.71 Å and 1 Te at 2.01 to 2.17 Å (As–O–Te 128 to 135°)", "O5 and O8": "2 Te at 1.90 to 2.07 Å (109 to 110° apart)", "O6": "3 Te (1 at 1.96, 1 at 2.22 and 1 at 2.24 Å)"}, "lowest_mixture_of_other_formulas": [{"formula": "As2Te2O9", "space_group": "Cc", "share_of_atoms": 0.812, "formation_energy_eV_per_atom": -1.204, "structure_is_by_analogy": true}, {"formula": "TeO2", "space_group": "P4_32_12", "share_of_atoms": 0.188, "formation_energy_eV_per_atom": -1.121, "structure_is_from": "the Materials Project"}], "energy_above_that_mixture_meV_per_atom": -13}, "notes_on_the_results": {"notes": ["Through its 4 O, each As shares corners with 4 Te. Through their 5 O, Te1 and Te3 each share an edge with 1 Te, and corners with 3 As and 1 Te (Te–O–Te 158°). Through its 5 O, Te2 shares edges with 2 Te, and corners with 2 As.", "The strongest bonds, judged by their lengths, form layers, and the shortest contact between those is O–O at 2.86 Å.", "The formation energy is relative to grey As, trigonal Te and O₂ molecules.", "The relaxed crystal is itself among the listed phases, one from the Materials Project, and the Materials Project or the COD lists a sample in its space group.", "No moments survive from a start with parallel spins.", "The band gap is indirect, from a point near k = (0.34, 0.51, 0.07) to a point near k = (0.47, 0.56, 0.08). At their nearest, the two edges' k-points lie 0.12 Å⁻¹ apart. The least direct gap lies at a point near k = (0.43, 0.52, 0.15). Here k is in the reciprocal axes of the conventional cell."]}, "run_times": {"relaxation_and_ground_state": ["The learned potential PET-MAD, first guess at the structure, which DFT may not use (32 atoms): 20 s on 4 vCPUs (AMD EPYC).", "Our DFT code, r²SCAN+rVV10 single point, 2 runs (32 atoms): 6 s (18 k-points) and 14 s (24 k-points, spin-polarised) on 16 vCPUs (AMD EPYC).", "Our DFT code, r²SCAN+rVV10 relaxation, 2 runs (32 atoms): 27 s (24 k-points, 11 steps) and 32 s (90 k-points, 2 steps) on 16 vCPUs (AMD EPYC).", "Our DFT code, r²SCAN+rVV10 single point with band energies, 3 runs (32 atoms, 24 k-points): from 12 s (bands at 30 k-points) to 25 s (bands at 92 k-points) on 16 vCPUs (AMD EPYC), summing to 51 s.", "Our DFT code, r²SCAN+rVV10+SOC single point with band energies (32 atoms, 18 k-points, bands at 17 k-points): 35 s on 16 vCPUs (AMD EPYC).", "Together these used 45 vCPU-minutes."]}}